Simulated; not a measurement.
{"formula": "Zn2TeSe", "space_group": "P-4m2", "property": "barrier to an ion's migration", "of": {"ion": "Zn", "charge": 2, "mechanism": "vacancy", "path": "the easiest"}, "method": {"name": "r²SCAN+rVV10 in a supercell, on paths from nudged elastic bands in the learned potential PET-MAD", "program": "The DFT code, with UPET 0.3.1 and ASE 3.30 for the paths", "known_error": "For doubly charged ions in crystals without moments we have compared only four barriers with measurements, which plain r²SCAN missed by 0.1 to 0.3 eV, three of them too low."}, "notes": ["The barrier is the least energy, above the lowest form of one isolated vacancy, at which the hops that were found join into an endless path. The energy to make the vacancy, its binding to other defects, and zero-point motion are left out.", "The supercell has 64 atoms and repeats every 11.7 Å, with the crystal's lattice held. The vacancy is made by removing Zn²⁺, against a uniform background charge, so no polaron goes with it.", "The potential's own values, the neighbours at the saddle and the size corrections come from structures that the learned potential PET-MAD relaxed and DFT didn't. The potential was trained on r²SCAN, and has no notion of charge.", "Each energy has its own size correction, for the strain between the defect and its periodic copies, which the potential finds in a cell of 320 atoms. By a sum over point charges, the charge's interaction with its copies makes the barrier too high by about 0.6 eV divided by the static permittivity, which wasn't calculated.", "Fixed settings of the search for hops, unless a run says otherwise: BFGS relaxes the defect's forms to 0.015 eV/Å or for 150 steps, whichever comes first. A band starts with 5 to 9 images between its ends, and has springs of 1 eV/Å² and the improved tangent. FIRE moves it to 0.3 eV/Å or for 25 steps, and then, with its top image climbing and looser limits for the others, to 0.04 eV/Å or for 80 steps. A band that passes a resting place is split there. A top image that hasn't settled is then moved on its own, by BFGS. A hop is given up if its ends relax to other places, if over 0.12 eV/Å is left on its top image, or if an atom jumps over 2.2 Å between images. In a larger cell BFGS relaxes each form and saddle to 0.01 eV/Å or for 110 steps, with a saddle kept from moving along its band. Any band still running 120 minutes into the search is stopped, and so is any relaxation at 180 minutes.", "Fixed settings of DFT's correction of a hop: it takes up to 10 quasi-Newton steps, which start from the potential's force constants and move no atom over 0.2 Å. They end once the next is predicted to change the energy by under 0.02 eV, or 0.06 after the last that is allowed, and that change is added. A saddle whose first forces reach 0.15 eV/Å (rms) is also tested by a step off it, if any step is left.", "The values leave out spin–orbit coupling.", "The remaining notes are on the crystal's structure and ground state.", "The gap in r²SCAN+rVV10 is typically 20 to 30% too narrow, by our tests.", "With spin–orbit coupling a gap in r²SCAN+rVV10 is usually too narrow, so it needn't be nearer the real one than the gap without."], "caution": "Some of these results are doubtful; see the notes after them.", "values": {"barrier_eV": 0.95, "path_crosses_the_crystal": "along a, or along a like direction in a separate row", "hops_calculated_in_DFT": [{"between": "two Zn sites", "length_Å": 4.15, "direction": "along a", "saddle_above_the_lowest_form_eV": 0.95}], "neighbours_of_the_moving_ion": {"at_the_limiting_saddle": "1 Se at 2.33 Å and 4 Te at 2.86 to 2.89 Å", "nearest_other_atom_there": "Zn at 3.30 Å", "nearest_Se_there_had_they_not_moved": "2.08 Å", "nearest_Se_when_it_is_on_its_lattice_site": "2 at 2.48 Å"}, "size_correction_in_the_barrier_eV": -0.08, "by_the_learned_potential_alone": {"barrier_eV": 1.09, "energies_along_the_limiting_hop_without_size_correction_eV": [0.0, 0.24, 0.67, 1.03, 1.18, 1.03, 0.64, 0.24, 0.0], "limiting_hop_bows_by_Å": 0.8}}, "structure": {"cell": {"a": 4.152, "c": 5.847}, "sites": [["Zn", "2g", 0, 0.5, 0.2686], ["Te", "1a", 0, 0, 0], ["Se", "1c", 0.5, 0.5, 0.5]], "relaxed_in": "r²SCAN+rVV10", "starting_structure": "an ordered model of a disordered alloy, made by putting other elements into a structure from the Materials Project or the Crystallography Open Database and relaxing it with the learned potential PET-OMat"}, "ground_state": {"method": "r²SCAN+rVV10", "program": "dft", "energy_above_hull_meV_per_atom": 25, "magnetic_order": "none"}, "notes_on_the_results": {"notes": ["For the vacancy and the saddle, DFT's energy is that of a structure which the potential relaxed and DFT didn't, since DFT's forces on it were already small.", "On the potential's vacancy and saddle, r²SCAN+rVV10 found forces of 0.06 eV/Å (rms), so small that the energy to be gained by relaxing was only estimated.", "By the potential alone, on structures that it relaxed and with its size corrections, joining hops into one network in the ab plane takes 0.18 eV more than its own easiest path.", "Joining hops into one network in all three directions takes 1.24 eV, by a calculation that rests partly on structures which only the potential relaxed.", "In the supercell the potential has 1.18 eV for the saddle that limits its own easiest path, and on the same structures, with no atom moved, a second potential, PET-OMat, has 1.00 eV.", "The search follows a limited number of forms and hops, and can miss a lower path. Of 6 candidate hops, all were followed to a saddle.", "The remaining notes are on the crystal's structure and ground state.", "Another structure of this formula, one from Alexandria in space group I-42d, lies 11 meV per atom below the crystal."]}, "run_times": {"this_property": ["The learned potential PET-MAD, relaxations and nudged elastic bands for a vacancy's hops (63 atoms, at least 6 paths, minima and saddles relaxed again with 319 atoms): 3.6 min on 16 vCPUs (Intel Xeon).", "The learned potential PET-MAD, finite-difference Hessian to precondition DFT's steps, 2 runs (63 atoms): 56 to 57 s each on 4 vCPUs (AMD EPYC).", "r²SCAN+rVV10 single point, 2 runs (63 atoms, 1 k-point, charged cell): 46 s each on 4 vCPUs (AMD EPYC).", "Together these used 72 vCPU-minutes."]}}